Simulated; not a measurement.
{"formula": "PbC4N6", "space_group": "Pnma", "property": "effective masses", "method": {"name": "r²SCAN without spin–orbit coupling or phonons, as the bare bands' conductivity masses, averaged over each edge's carriers at 300 K", "program": "The DFT code and BoltzTraP2 26.3.1"}, "notes": ["A carrier's mass is the harmonic mean over directions.", "The distance to the next band is the least at one k-point, among the states within 0.1 eV of the edge.", "Spin–orbit coupling on its heavy atoms can change the masses markedly.", "Values are capped at 50 mₑ. A heavier mass is only rough, and the interpolation's noise can make it far too light.", "Coordinates of k are in the reciprocal axes of the conventional cell.", "The remaining notes are on the crystal's structure and ground state.", "The gap in r²SCAN is typically 20 to 30% too narrow, by our tests.", "With spin–orbit coupling a gap in r²SCAN is usually too narrow, so it needn't be nearer the real one than the gap without."], "caution": "Some of these results are doubtful; see the notes after them.", "structure": {"cell": {"a": 13.624, "b": 3.956, "c": 12.115}, "sites": [["Pb", "4c", 0.2166, 0.25, 0.1183], ["C", "4c", 0.0165, 0.25, 0.887], ["C", "4c", 0.1543, 0.25, 0.4278], ["C", "4c", 0.1731, 0.25, 0.819], ["C", "4c", 0.4966, 0.25, 0.1381], ["N", "4c", 0.0912, 0.25, 0.3499], ["N", "4c", 0.1108, 0.25, 0.8981], ["N", "4c", 0.2199, 0.25, 0.491], ["N", "4c", 0.238, 0.25, 0.7551], ["N", "4c", 0.411, 0.25, 0.1382], ["N", "4c", 0.4306, 0.25, 0.6118]], "relaxed_in": "r²SCAN", "starting_structure": "a measured one from the Crystallography Open Database"}, "values": {"electron_mass_mₑ": 4.1, "electron_masses_by_direction_mₑ": {"along b": 1.6, "along a": 16, "along c": "over 50"}, "electron_density_of_states_mass_mₑ": 8.6, "effective_density_of_conduction_states_at_300_K_per_cm3": 6.4e+20, "conduction_bottom_at": "near k = (0, 0.47, 0.06)", "distance_to_the_next_conduction_band_eV": 0.0, "hole_mass_mₑ": 1.7, "hole_masses_by_direction_mₑ": {"along a": 0.66, "along b": 4.7, "along c": "over 50"}, "hole_density_of_states_mass_mₑ": 5.2, "effective_density_of_valence_states_at_300_K_per_cm3": 3e+20, "valence_top_at": "zone-boundary point k = (0, 0.5, 0.5)", "distance_to_the_next_valence_band_eV": 0.0}, "ground_state": {"method": "r²SCAN", "program": "dft", "energy_above_hull_meV_per_atom": 301, "magnetic_order": "none"}, "notes_on_the_results": {"notes": ["Electrons, whose edge lies at a point near k = (0, 0.47, 0.06): 1.55 mₑ along b, 15.6 along a and 69 along c, with a harmonic mean of 4.14. Their density-of-states mass, with all bands and valleys, is 8.62 mₑ. At the edge's own wavevector, the next band lies 0.03 eV higher. Among the states within 0.1 eV of the edge, that vertical distance falls to zero.", "The valence band comes within 0.02 eV of its top at a point near k = (0, 0.47, 0.06) too.", "Holes, whose edge lies at the zone-boundary point k = (0, 0.5, 0.5): 0.66 mₑ along a, 4.66 along b and 80 along c, with a harmonic mean of 1.73. Their band comes within 0.02 eV of that edge at a point near k = (0, 0.47, 0.06), where the gap counts as direct. Their density-of-states mass, with all bands and valleys, is 5.22 mₑ. Two bands meet at the edge, to within 5 meV."], "on_the_method": {"known_error": "We have no test on bands as narrow as its electrons', whose masses depend strongly on the functional, and whose real carriers often hop as small polarons."}}, "run_times": {"this_property": ["r²SCAN single point with band energies, 6 runs (44 atoms, 20 k-points): from 24 s (bands at 28 k-points) to 2.8 min (bands at 320 k-points) on 16 vCPUs (Intel Xeon), summing to 8.8 min.", "r²SCAN single point with band energies (44 atoms, 20 k-points, bands at 2 k-points): 37 s on 4 vCPUs (Intel Xeon).", "BoltzTraP2, band interpolation and Boltzmann transport (44 atoms, 10 bands, 583 irreducible k-points): 12 s on 4 vCPUs (AMD EPYC).", "Together these used 2.4 vCPU-hours."]}}